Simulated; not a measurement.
{"formula": "Sc3Cu2Ga3", "space_group": "Cmcm", "property": "plasma frequency and Fermi velocity", "method": {"name": "r²SCAN", "program": "The DFT code and BoltzTraP2 26.3.1", "known_error": "In our tests on 28 metals, its plasma frequencies missed the measured ones by 13% in the median and were mostly too high, most of all in the magnets Fe and FeSn, at 1.7 and 2.6 times the measured."}, "notes": ["BoltzTraP2 interpolated the bands from 363 irreducible k-points. The sums over the Fermi surface are at 300 K, without spin–orbit coupling. The plasma frequency is Drude's, unscreened. All electrons are taken to have one mean free path λ, which isn't calculated. Correlations that make electrons heavier are left out."], "values": {"plasma_frequency_eV": 3.25, "rms_fermi_velocity_1e5_m_per_s": 3.93, "resistivity_times_mean_free_path_1e-16_ohm_m2": 19.2, "lowest_plasma_frequency_eV": 2.69, "highest_plasma_frequency_eV": 4.06, "resistivity_times_mean_free_path_along_best_axis_1e-16_ohm_m2": 12.0, "resistivity_times_mean_free_path_along_worst_axis_1e-16_ohm_m2": 30.7}, "structure": {"cell": {"a": 4.114, "b": 9.873, "c": 13.617}, "sites": [["Sc", "4c", 0, 0.143, 0.25], ["Sc", "8f", 0, 0.4127, 0.1095], ["Cu", "8f", 0, 0.2934, 0.6021], ["Ga", "4c", 0, 0.8519, 0.25], ["Ga", "8f", 0, 0.1175, 0.0395]], "relaxed_in": "r²SCAN", "starting_structure": "a calculated one from the Alexandria database"}, "ground_state": {"method": "r²SCAN", "program": "dft", "energy_above_hull_meV_per_atom": 17, "magnetic_order": "none"}, "notes_on_the_results": {"notes": ["The plasma frequency is 4.06 eV along a, 2.83 along b and 2.69 along c, with a root mean square of 3.25. On their own k-mesh, these sums have 0.45 states per eV and atom at the Fermi level.", "The resistivity times λ is 12.0 × 10⁻¹⁶ Ω m² along a, 24.6 along b and 30.7 along c, with a harmonic mean of 19.2."]}, "run_times": {"this_property": ["r²SCAN single point with band energies, 5 runs (16 atoms, 160 k-points): from 14 s (bands at 60 k-points) to 38 s (bands at 320 k-points) on 16 vCPUs (AMD EPYC), summing to 2.5 min.", "BoltzTraP2, band interpolation and Boltzmann transport, 3 runs (16 atoms, 10 bands): from 3 s (60 irreducible k-points) to 5 s (159 irreducible k-points) on 4 vCPUs (AMD EPYC), summing to 12 s.", "Together these used 41 vCPU-minutes."]}}